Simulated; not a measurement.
{"formula": "Rh3ZnIn2", "space_group": "P4/mmm", "property": "plasma frequency and Fermi velocity", "method": {"name": "r²SCAN", "program": "The DFT code and BoltzTraP2 26.3.1", "known_error": "In our tests on 28 metals, its plasma frequencies missed the measured ones by 13% in the median and were mostly too high, most of all in the magnets Fe and FeSn, at 1.7 and 2.6 times the measured."}, "notes": ["BoltzTraP2 interpolated the bands from 528 irreducible k-points. The sums over the Fermi surface are at 300 K, without spin–orbit coupling. The plasma frequency is Drude's, unscreened. All electrons are taken to have one mean free path λ, which isn't calculated. Correlations that make electrons heavier are left out."], "structure": {"cell": {"a": 3.139, "c": 9.356}, "sites": [["Rh", "1a", 0, 0, 0], ["Rh", "2g", 0, 0, 0.3466], ["Zn", "1d", 0.5, 0.5, 0.5], ["In", "2h", 0.5, 0.5, 0.1767]], "relaxed_in": "r²SCAN", "starting_structure": "a calculated one from the Alexandria database"}, "values": {"plasma_frequency_eV": 4.5, "rms_fermi_velocity_1e5_m_per_s": 6.84, "resistivity_times_mean_free_path_1e-16_ohm_m2": 20.0, "lowest_plasma_frequency_eV": 3.95, "highest_plasma_frequency_eV": 4.75, "resistivity_times_mean_free_path_along_best_axis_1e-16_ohm_m2": 18.4, "resistivity_times_mean_free_path_along_worst_axis_1e-16_ohm_m2": 24.1}, "ground_state": {"method": "r²SCAN", "program": "dft", "energy_above_hull_meV_per_atom": 0, "magnetic_order": "none"}, "notes_on_the_results": {"notes": ["The plasma frequency is 4.75 eV in the ab plane and 3.95 along c, with a root mean square of 4.50. On their own k-mesh, these sums have 0.25 states per eV and atom at the Fermi level.", "The resistivity times λ is 18.4 × 10⁻¹⁶ Ω m² in the ab plane and 24.1 along c, with a harmonic mean of 20.0."]}, "run_times": {"this_property": ["r²SCAN single point with band energies, 4 runs (6 atoms, 486 k-points): from 10 s (bands at 90 k-points) to 29 s (bands at 320 k-points) on 4 vCPUs (AMD EPYC), summing to 83 s.", "r²SCAN single point with band energies (6 atoms, 486 k-points, bands at 528 k-points): 8 s on 16 vCPUs (AMD EPYC).", "BoltzTraP2, band interpolation and Boltzmann transport, 3 runs (6 atoms): from 10 s (8 bands, 216 irreducible k-points) to 13 s (9 bands, 90 irreducible k-points) on 4 vCPUs (AMD EPYC), summing to 34 s.", "Together these used 9.9 vCPU-minutes."]}}